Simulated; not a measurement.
{"formula": "Fr2Zn3S4", "space_group": "Ibam", "property": "electric field gradients and quadrupole couplings", "method": {"name": "r²SCAN+rVV10", "program": "dft", "known_error": "In our tests on 74 crystals, 83 quadrupole couplings of various elements lay typically 10% from the measured ones, and within 25% four times in five, though small ones can be far off."}, "notes": ["The gradients are for atoms at rest. Vzz is the tensor's principal value of largest size. A coupling is the size of eQVzz/h, for the isotope's tabulated quadrupole moment Q (Stone, IAEA, INDC(NDS)-0833, 2021). A site's number counts its element's sites in the structure's order.", "We haven't compared a gradient at Fr with measurement, so the known error doesn't cover it.", "The values leave out spin–orbit coupling.", "The remaining notes are on the crystal's structure and ground state.", "Nearly all the compounds of Fr from which the hull is built are copies of like elements' compounds, so a missing competing phase is likelier than usual.", "The gap in r²SCAN+rVV10 is typically 20 to 30% too narrow, by our tests."], "caution": "Some of these results are doubtful; see the notes after them.", "values": {"sites": {"Fr": {"Vzz_1e21_V_per_m2": -10.3, "asymmetry": 0.61}, "Zn1": {"Vzz_1e21_V_per_m2": 1.56, "asymmetry": 0.94, "Vzz_axis": "along c", "isotope": "67Zn", "quadrupole_coupling_size_MHz": 4.61, "highest_NQR_line_MHz": 1.23}, "Zn2": {"Vzz_1e21_V_per_m2": -3.26, "asymmetry": 0.78, "Vzz_axis": "at 27° to its shortest bond (to S)", "isotope": "67Zn", "quadrupole_coupling_size_MHz": 9.6, "highest_NQR_line_MHz": 2.64}, "S": {"Vzz_1e21_V_per_m2": 3.92, "asymmetry": 0.6, "isotope": "33S", "quadrupole_coupling_size_MHz": 6.58, "highest_NQR_line_MHz": 3.48}}}, "structure": {"cell": {"a": 5.83, "b": 11.36, "c": 14.076}, "sites": [["Fr", "8j", 0.2355, 0.3791, 0], ["Zn", "4a", 0, 0, 0.25], ["Zn", "8g", 0, 0.2745, 0.25], ["S", "16k", 0.2204, 0.1333, 0.1587]], "relaxed_in": "r²SCAN+rVV10", "starting_structure": "a guess, made by putting other elements into another crystal's structure, with its cell estimated from like compounds, by learned potentials and a fit to DFT's volumes"}, "ground_state": {"method": "r²SCAN+rVV10", "program": "dft", "energy_above_hull_meV_per_atom": 0, "magnetic_order": "none"}, "notes_on_the_results": {"notes": ["Where the asymmetry is near 1, Vzz's sign and axis say little."]}, "run_times": {"this_property": ["r²SCAN+rVV10 single point with electric field gradients (18 atoms, 80 k-points): 11 s on 16 vCPUs (AMD EPYC)."]}}